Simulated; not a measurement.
{"formula": "Cu2MnCr3Se8", "space_group": "R-3m", "property": "lattice thermal conductivity", "of": {"temperature_K": 300}, "method": {"name": "the phonons' Boltzmann equation with three-phonon, four-phonon and isotope scattering but none by electrons or spins, and wave-like tunnelling between branches, on forces from r²SCAN", "program": "The DFT code, phono3py 4.13 and FourPhonon 1.3, with our own scripts for the force constants", "known_error": "In our test on six metals, against the lattice's part in published calculations that have the electrons' scattering, three came within 15% and three were about 2 to 4 times too high, and four carbides and nitrides that we checked for their high values were 4 to 9 times too high."}, "notes": ["The conductivity is a mean over directions, for the perfect lattice as it is at 0 K, whether or not that survives to this temperature.", "The force constants were fitted to the forces in 86 randomly displaced supercells, without the long-range forces of Born charges, which need a gap.", "The forces are those of the ferromagnetic state that was calculated, at 0 K. Heat that the spins carry is left out, and so is their scattering of phonons. That scattering would lower the lattice's part, above all where the spins are disordered.", "In r²SCAN the crystal has no gap, or one of under 0.1 eV. Heat that electrons carry, which is most of a good metal's, is left out, and so is their scattering of phonons. In our test, InAs, InSb and black phosphorus, whose calculated gaps are under 0.1 eV, came within 13% of their measured conductivities. Cu, TiC and θ-TaN came within 15% of the lattice's part in published calculations that have that scattering, but W was 4 times as high. Al was about 2 to 3.5 times as high as published even without it. TiN, HfN, TaC and NbC, which were checked for their high values, were 4 to 9 times as high as published lattice parts.", "The strongest bonds set the cubic forces' share, which says little of a loosely held atom.", "The carriers' medians are weighted by the heat that each mode carries, and that of the free path needn't be the product of the other two. These medians follow whichever modes still carry the heat, so more scattering can raise them.", "Branches are counted from the lowest at each wavevector.", "The phonons' mesh has 729 wavevectors, and a listed mode's share of the heat is that of all its equivalent wavevectors together. The modes nearest Γ also stand for the longer waves that the mesh misses, so their shares, and those of the lowest frequencies, depend on the mesh.", "Tunnelling between branches is in the conductivity, and is left out of the shares of the heat and of the medians.", "The crystal is taken as perfectly ordered, and any mixing of its elements on one kind of site, as in a solid solution, would usually lower the conductivity, and greatly if their masses differ widely.", "An element's sites are numbered in the order in which the structure lists them.", "The heat capacity and the diffusivity too are the vibrations' alone.", "The supercells' electrons are smeared by 0.2 eV, which weakens any anomaly that comes from the Fermi surface.", "Wavevectors q are in the reciprocal axes of the conventional cell.", "The remaining notes are on the crystal's structure and ground state.", "Without a U, r²SCAN can turn an insulating sulfide or selenide with moments into a metal, as r²SCAN did GaV₄S₈ in our tests, though most such metals had no gap in HSE06 either.", "r²SCAN can give a metal moments that are too large, or that the real one lacks, and can choose the wrong order."], "caution": "Some of these results are doubtful; see the notes after them.", "structure": {"cell": {"a": 7.331, "c": 18.055}, "sites": [["Cu", "6c", 0, 0, 0.3733], ["Mn", "3a", 0, 0, 0], ["Cr", "9d", 0.5, 0, 0.5], ["Se", "6c", 0, 0, 0.2421], ["Se", "18h", 0.1571, 0.8429, 0.0857]], "relaxed_in": "r²SCAN", "starting_structure": "a guess, made by putting other elements into another crystal's structure, and relaxing or resizing it with learned potentials"}, "values": {"conductivity_W_per_m_K": 10, "conductivity_by_axis_W_per_m_K": {"a": 10, "b": 10, "c": 9.9}, "isotopically_pure_conductivity_W_per_m_K": 11, "conductivity_in_100_nm_grains_W_per_m_K": 5.1, "conductivity_by_axis_within_one_100_nm_grain_W_per_m_K": {"a": 5.2, "b": 5.2, "c": 4.8}, "frequency_below_which_heat_is_carried_in_100_nm_grains_cm-1": {"50%": 60, "90%": 130}, "percent_of_heat_by_the_lowest_three_branches_in_100_nm_grains": 68, "lattice_thermal_diffusivity_mm2_per_s": 5.3, "isochoric_heat_capacity_MJ_per_m3_K": 1.95, "heat_carriers": {"median_free_path_nm": 94, "median_speed_km_per_s": 2.2, "median_lifetime_ps": 36, "percent_of_heat_capacity_that_carries_half_the_heat": 1.1}, "frequency_below_which_heat_is_carried_cm-1": {"50%": 45, "90%": 105}, "percent_of_heat_by_frequency_cm-1": {"0 to 20": 12, "20 to 40": 34, "40 to 60": 24, "60 to 80": 14, "80 to 100": 5, "100 to 120": 4, "120 to 140": 3, "over 140": 4}, "percent_of_heat_by_branch": {"1": 26, "2": 34, "3": 22, "4": 3, "5": 2, "6": 1, "7 to 42": 12}, "modes_that_carry_the_most_heat": [{"branch": 3, "at": "q = (1/9, 0, 0)", "equivalent_wavevectors": 6, "frequency_cm-1": 27, "speed_km_per_s": 4.5, "lifetime_ps": 120, "percent_of_heat": 5.0}, {"branch": 2, "at": "q = (1/9, 0, 0)", "equivalent_wavevectors": 6, "frequency_cm-1": 14, "speed_km_per_s": 2.3, "lifetime_ps": 360, "percent_of_heat": 4.0}, {"branch": 1, "at": "q = (1/9, 0, 0)", "equivalent_wavevectors": 6, "frequency_cm-1": 13, "speed_km_per_s": 2.3, "lifetime_ps": 270, "percent_of_heat": 2.9}, {"branch": 2, "at": "q = (1/9, 0, 1/3)", "equivalent_wavevectors": 6, "frequency_cm-1": 20, "speed_km_per_s": 2.4, "lifetime_ps": 230, "percent_of_heat": 2.5}, {"branch": 2, "at": "q = (0, 1/9, 1/3)", "equivalent_wavevectors": 6, "frequency_cm-1": 20, "speed_km_per_s": 2.3, "lifetime_ps": 240, "percent_of_heat": 2.5}, {"branch": 1, "at": "q = (0, 1/9, 1/3)", "equivalent_wavevectors": 6, "frequency_cm-1": 20, "speed_km_per_s": 2.3, "lifetime_ps": 220, "percent_of_heat": 2.4}, {"branch": 3, "at": "q = (1/9, 0, 1/3)", "equivalent_wavevectors": 6, "frequency_cm-1": 38, "speed_km_per_s": 4.4, "lifetime_ps": 57, "percent_of_heat": 2.1}, {"branch": 3, "at": "q = (0, 0, 1/3)", "equivalent_wavevectors": 2, "frequency_cm-1": 28, "speed_km_per_s": 4.5, "lifetime_ps": 110, "percent_of_heat": 1.9}], "heat_capacity_weighted_anharmonic_linewidth_percent_of_frequency": 0.68, "cubic_forces_at_classical_thermal_displacements_percent_of_harmonic": 19, "four_phonon_percent_of_heat_carrying_phonons_scattering": 7, "tunnelling_percent_of_conductivity": 2}, "ground_state": {"method": "r²SCAN", "program": "dft", "energy_above_hull_meV_per_atom": 0, "magnetic_order": "ferromagnetic"}, "notes_on_the_results": {"notes": ["Its phonons live so long that scattering by electrons, which is left out, may well dominate. So the conductivity may be several times too high, and fall too fast with temperature.", "The conductivity would be 8% higher without four-phonon scattering, and 1% lower in the relaxation-time approximation.", "Our own correction for the longest sound waves, which phono3py's mesh samples poorly, gives 12% of the conductivity.", "The grains' walls are taken to scatter every phonon. The conductivity in grains includes 0.18 W/(m K) of tunnelling, which was calculated again with the walls' scattering added to the modes' widths. The values by axis within one grain include tunnelling.", "By the fitted force constants, the lowest optical mode at Γ is 96 cm⁻¹, with 59% of its kinetic energy on Se (57% on Se2), 19% on Cu and 18% on Cr; and the lowest mode of the waves that double the cell, at q = (0, 0, 3/2), is 51 cm⁻¹, moving the atoms mostly perpendicular to c, with 68% of its kinetic energy on Se (44% on Se2 and 24% on Se1) and 23% on Cr. A mode can be low because its atoms are heavy, so these shares needn't show which atom is held most loosely.", "A separate calculation of its harmonic spectrum, by frozen waves, found no imaginary mode at its own wavevectors."]}, "run_times": {"this_property": ["Drawing of randomly displaced supercells: 2 s on 4 vCPUs (AMD EPYC).", "r²SCAN single point, 90 runs (spin-polarised): from 58 s (42 atoms, 24 k-points) to 3.5 min (70 atoms, 40 k-points) on 16 vCPUs (AMD EPYC), summing to 2.8 h.", "phono3py and FourPhonon, phonon Boltzmann transport with three-phonon scattering and randomly sampled four-phonon processes, after a fit of force constants to given forces (14 atoms, 729 three-phonon q-points): 5.1 min on 16 vCPUs (AMD EPYC).", "Together these used 47 vCPU-hours."]}}